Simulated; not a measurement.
{"formula": "NbAu2", "space_group": "P6/mmm", "property": "relaxed structure and ground state", "method": {"name": "LAK", "program": "VASP 6.6.1", "in_general": "The crystal is relaxed with density functional theory in VASP, a plane-wave PAW code, using LAK, a meta-GGA functional, with spin. DFT starts from a learned potential's guess (PET-MAD or PET-OMat) where that lies near the starting structure, and from the starting structure too where the guess goes far. A few collinear magnetic orders are tried wherever a moment survives, and the relaxation keeps the starting symmetry unless such an order lowers it. All this is at 0 K, for perfectly ordered crystals, without zero-point energy, spin–orbit coupling, a Hubbard U or long-range dispersion forces. VASP gives the energies, forces and stresses, and our own optimiser moves the atoms and the cell, with the stress corrected for the finite cutoff."}, "structure": {"cell": {"a": 4.737, "c": 2.792}, "sites": [["Nb", "1a", 0, 0, 0], ["Au", "2d", "1/3", "2/3", 0.5]], "relaxed_in": "LAK", "starting_structure": "a measured one from the Crystallography Open Database", "before_relaxation": {"space_group": "P6/mmm", "cell": {"a": 4.61, "c": 2.72}, "sites": [["Nb", "1a", 0, 0, 0], ["Au", "2d", "1/3", "2/3", 0.5]]}}, "values": {"volume_Å3_per_atom": 18.09, "density_g_per_cm3": 14.9, "formation_energy_eV_per_atom": -0.031, "band_gap_eV": 0.0, "magnetic_order": "none"}, "measured": ["Measured at an unlisted temperature: a = 4.610 Å and c = 2.720 Å (Naturwissenschaften 47, 512, 1960; COD 1510446). The relaxed volume is 8.4% larger."], "notes_on_the_results": {"notes": ["Relaxed NbAu₂: space group P6/mmm, 3 atoms in the primitive cell, 18.09 Å³ per atom, 14.90 g/cm³", "Neighbours: Nb has 2 Nb at 2.79 Å and 12 Au at 3.07 Å. Au has 5 Au (3 at 2.74 and 2 at 2.79 Å) and 6 Nb at 3.07 Å.", "Formation energy: −0.031 eV per atom, from bcc Nb (space group Im-3m) and fcc Au (space group Fm-3m).", "Magnetism: no moments. No lower state came from starting with parallel spins.", "Band gap (LAK): none, so it is a metal. The density of states at the Fermi level, averaged over about 0.1 eV, is 0.28 per eV per atom."]}, "run_times": {"this_calculation": ["VASP, LAK single point, 3 runs (3 atoms, light settings): from 56 s (112 k-points, spin-polarised) to 1.9 min (539 k-points, spin-polarised) on 4 vCPUs (Intel Xeon), summing to 3.8 min.", "The learned potential PET-OMat, finite-difference Hessian to precondition DFT's relaxation, 2 runs (3 atoms): 8 s each on 4 vCPUs (AMD EPYC).", "VASP, LAK relaxation (3 atoms, 539 k-points, 4 steps): 3.0 min on 4 vCPUs (Intel Xeon).", "VASP, LAK relaxation (3 atoms, 2,299 k-points, 4 steps): 2.7 min on 16 vCPUs (Intel Xeon).", "VASP, LAK single point with band energies (3 atoms, 1,134 k-points, bands at 184 k-points): 3.7 min on 4 vCPUs (Intel Xeon).", "Together these used 87 vCPU-minutes."]}}